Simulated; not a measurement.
{"formula": "Ba3Au4Si4", "space_group": "C2/m", "property": "Mössbauer parameters", "of": {"nucleus": "197Au"}, "method": {"name": "r²SCAN", "program": "dft", "known_error": "Those of linear gold(I) were 11 to 38% too small, and those of square-planar gold(III) up to 1.9 mm/s off, most of all where the measured one is near zero."}, "notes": ["Spin–orbit coupling is left out, which can move the gradients at and beside Au. In our tests it moved some heavy elements' by next to nothing, and Bi's in Bi₂Se₃ by over half.", "Where the asymmetry is near 1, the signs and Vzz's axis say little.", "The line was fitted to shifts from −1.47 to +2.45 mm/s, so one outside that range may be further off."], "structure": {"cell": {"a": 25.471, "b": 4.461, "c": 4.812, "beta": 100.89}, "sites": [["Ba", "2a", 0, 0, 0], ["Ba", "4i", 0.352, 0, 0.8501], ["Au", "4i", 0.098, 0, 0.594], ["Au", "4i", 0.2514, 0, 0.2239], ["Si", "4i", 0.2001, 0, 0.6792], ["Si", "4i", 0.4525, 0, 0.4497]], "relaxed_in": "r²SCAN", "starting_structure": "a calculated one from the Alexandria database"}, "values": {"sites": {"Au1": {"isomer_shift_mm_per_s": null, "quadrupole_splitting_mm_per_s": 4.37, "Vzz_1e21_V_per_m2": 41.1, "asymmetry": 0.12, "Vzz_axis": "along c"}, "Au2": {"isomer_shift_mm_per_s": null, "quadrupole_splitting_mm_per_s": -0.81, "Vzz_1e21_V_per_m2": -6.81, "asymmetry": 0.9, "Vzz_axis": "along b"}}}, "ground_state": {"method": "r²SCAN", "program": "dft", "energy_above_hull_meV_per_atom": 55, "magnetic_order": "none"}, "notes_on_the_results": {"notes": ["The parameters are for atoms at rest. Velocities are for the γ ray of 77.3 keV. The splitting has the sign of eQVzz, for the ground level's tabulated quadrupole moment Q of +547 mb (Stone, IAEA, INDC(NDS)-0833, 2021). A site's number counts its element's sites in the structure's order.", "At Au1 the isomer shift comes out as +4.63 mm/s.", "At Au2 the isomer shift comes out as +3.33 mm/s.", "By Löwdin's projections in the DFT code, Au1's d orbitals hold 9.59 electrons, and dxy + dx²−y² − (dxz + dyz)/2 − dz² is −0.06, with z along the axis of Vzz; Au2's d orbitals hold 9.58 electrons, and dxy + dx²−y² − (dxz + dyz)/2 − dz² is +0.03, with z along the axis of Vzz. These counts move charge from anions to cations, so they compare only between sites with like neighbours, and to about 0.03 electron. A positive imbalance makes Vzz more positive, but uneven p orbitals, which aren't counted, often outweigh it.", "The isomer shift is against a source in Pt, from the density at the nucleus by a straight line that is fitted to the measured shifts of 12 sites. It misses those by nearly a fifth of their range, so the shift isn't given as a value."]}, "run_times": {"this_property": ["r²SCAN single point with electric field gradients (11 atoms, 720 k-points): 48 s on 4 vCPUs (Intel Xeon).", "r²SCAN single point with electric field gradients on a coarser k-mesh as a check (11 atoms, 400 k-points): 81 s on 4 vCPUs (Intel Xeon).", "r²SCAN single point (11 atoms, 400 k-points): 13 s on 16 vCPUs (AMD EPYC).", "Together these used 12 vCPU-minutes."]}}